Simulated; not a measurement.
{"property": "adsorption energy", "adsorbate": "InMe3", "adsorbate_name": "trimethylindium", "adsorbate_formula": "C3H9In", "surface": "bare Cu₂O(111)", "series": ["Adsorption of the compounds MMe3 on bare Cu₂O(111), changing the central atom M", "Adsorption of InMe3 on bare oxides, changing the oxide"], "definition": "The energy of the slab with one adsorbate, less those of the relaxed clean slab and the free adsorbate, so that a negative one means binding. It has no zero-point, thermal or spin–orbit term.", "method": "Plane-wave PAW DFT, with a dipole correction and Gaussian smearing of 0.01 eV, extrapolated to none. r²SCAN+rVV10 relaxed the slabs at a cutoff of 570 eV with the Γ point. rev-vdW-DF2, RPBE-D3, HSE06-D3 and ωB97M-V are self-consistent single points on those structures, at 510 eV (570 for ωB97M-V). D3 is the dftd3 library's, with zero damping for RPBE and Becke–Johnson damping for HSE06. The free adsorbate is in a box, at Γ, relaxed from a conformer that the learned potential OrbMol chose. The DFT code's cutoffs are the middle of a smooth edge, and its single points have its search for lower electronic states. The slab's runs have no spin, and that with the adsorbate was tested for a magnetic state.", "slab": "The slab was cut from the bulk crystal, with 4 trilayers, of which the lowest 2 are held. Its back is bare and relaxed. Its cell has 32 O and 64 Cu, and one adsorbate on one side, which is 0.81 per nm².", "search": "The learned potential PET-MAD with D3 and another learned potential proposed poses from 240 starts and 48 further moves. DFT took a few steps in 10 trials, and went on to relax 4. The search was for the whole molecule, and didn't look for its reactions, whose products may lie much lower. Starts were put in contact, so a barrier may lie between the gas and a structure here.", "known_errors": "Against 25 measured energies of small molecules on bare MgO, TiO₂ and ZnO, r²SCAN+rVV10 passed our check. It missed them by 0.12 eV on average (20% of their mean), always binding too strongly, and changes between like cases by 0.08 eV (23%). The other methods' errors in the energies were 9% in rev-vdW-DF2, 17% in RPBE-D3, 24% in HSE06-D3 and 19% in ωB97M-V. None of those adsorbates had In, so this case counts as unchecked. In 76 adsorptions of molecules on silicon and, less often, its oxide and nitride, mostly weak ones, the mean differences from our values corrected to CCSD(T) were 8% (0.05 eV) for r²SCAN+rVV10, 10% for rev-vdW-DF2, 12% for ωB97M-V, 15% for RPBE-D3 and 17% for HSE06-D3. In 70 random cases, two searches that were at least as thorough as this one differed by over 0.05 eV in five (by up to 1.2 eV, or about 50%), and in a sixth only one of them found a minimum with the molecule whole. So a lower structure is missed in a few per cent or more. In 25 cases, 1.3 to 2 times the area moved the energy by 0.02 eV on average (1%), and 0.19 at most. In 27 cases on nine crystalline faces, a slab half as thick again moved it by 0.01 eV on average (1%) and 0.08 at most, but on rutile TiO₂(110) the thickness moved it by up to 0.3 eV (12%).", "notes": ["This is the stoichiometric face, whose singly bonded Cu have sunk sideways, 1.6 Å from their sites, and move easily. A face without them may be more stable, and wasn't tried.", "The energies here count from a higher, metastable form."], "doubts": ["Some of these results are doubtful; see the notes after them."], "adsorption_energy_eV": {"r²SCAN+rVV10": -2.24, "rev-vdW-DF2": -1.9, "RPBE-D3": -2.13, "HSE06-D3": -2.3, "ωB97M-V": -2.23}, "agreement": "The 5 functionals agree on the sign. They span 0.40 eV, or 18% of r²SCAN+rVV10's value.", "in_r²SCAN+rVV10": {"geometry": {"about": "A bond here is a distance within 0.4 Å of the sum of two covalent radii, or 0.3 Å with H.", "binding": "1 of its C is bonded to 1 Cu of the surface; its In is bonded to 1 Cu and 1 O of the surface.", "bonds_to_the_surface": {"adsorbate C (which had bonds to 3 H and 1 In) to surface Cu (which had bonds to 1 O)": {"ang": [1.93], "bond_index_ICOBI": [0.49]}, "adsorbate In (which had bonds to 3 C) to surface Cu (which had bonds to 1 O)": {"ang": [2.82], "bond_index_ICOBI": [0.24]}, "adsorbate In (which had bonds to 3 C) to surface O (which had bonds to 3 Cu)": {"ang": [2.29], "bond_index_ICOBI": [0.37]}}, "height_of_its_lowest_C_over_the_outermost_O_ang": 1.53, "its_most_changed_bonds_free_and_adsorbed_ang": {"In–C": [[2.169, 2.596], [2.169, 2.153], [2.169, 2.157]], "C–H": [[1.09, 1.102], [1.089, 1.094], [1.089, 1.091], [1.093, 1.095]]}, "angles_free_and_adsorbed_deg": {"at its bonded In": [[119.3, 120.0, 120.7], [97.2, 98.6, 139.8]]}, "largest_move_in_the_slab_but_for_H_ang": {"Cu": 1.46}, "shortest_distance_to_its_periodic_images_ang": 6.57}, "parts_of_the_energy_eV": {"straining_the_slab": 0.59, "straining_the_adsorbate": 1.78, "joining_the_two_in_those_shapes": -4.61}, "rVV10's_term_within_the_whole_eV": -0.46, "bader_charges_e": {"net_on_the_adsorbate's_atoms": 0.23, "at_its_closest_bonds_before_and_after": {"adsorbate C (which had bonds to 3 H and 1 In)": [-0.38, -0.37], "surface Cu (which had bonds to 1 O)": [0.32, 0.4], "adsorbate In (which had bonds to 3 C)": [1.23, 1.3], "surface O (which had bonds to 3 Cu)": [-1.08, -1.17]}}, "dipole_of_the_free_adsorbate_debye": 0.01, "shift_of_the_vacuum_level_on_adsorption_eV": -0.56, "other_relaxed_structures": [{"binding": "1 of its C is bonded to 1 Cu of the surface; its In is bonded to 1 Cu and 1 O of the surface.", "closest_bonds": ["adsorbate C (which had bonds to 3 H and 1 In) to surface Cu (which had bonds to 1 O), 1.93 Å", "adsorbate In (which had bonds to 3 C) to surface Cu (which had bonds to 1 O), 2.80 Å"], "energy_from_the_same_zero_eV": -2.14}, {"binding": "2 of its C are each bonded to 1 Cu of the surface; its In is bonded to 1 O of the surface; 4 of its H are each bonded to 1 Cu of the surface.", "closest_bonds": ["adsorbate C (which had bonds to 3 H and 1 In) to surface Cu (which had bonds to 1 O), 2.18 Å", "adsorbate C (which had bonds to 3 H and 1 In) to surface Cu (which had bonds to 1 O), 2.23 Å"], "energy_from_the_same_zero_eV": -1.8}, {"binding": "It is split into C2H6In (bonded to the surface's Cu and O) and CH3 (bonded to the surface's Cu). Within the adsorbate 1 In–C bond opened.", "energy_from_the_same_zero_eV": -1.8}], "structure": {"about": "In Å, from the slab's nearest atom, with z along the outward normal.", "cell_ang": [[11.965, 0.0, 0.0], [-5.982, 10.362, 0.0], [0.0, 0.0, 30.0]], "adsorbate": ["In -1.90 -0.81 1.93", "C -2.82 1.00 2.63", "H -3.89 0.99 2.40", "H -2.36 1.86 2.15", "H -2.70 1.10 3.71", "C 0.54 0.08 1.85", "H 0.14 0.92 2.43", "H 0.63 -0.81 2.48", "H 1.58 0.34 1.62", "C -1.49 -2.82 2.59", "H -1.42 -2.86 3.68", "H -2.29 -3.48 2.26", "H -0.55 -3.16 2.16"], "nearest_atoms_of_the_slab": ["Cu 0.00 0.00 0.00", "O -3.23 -1.28 0.12", "Cu 3.15 -0.40 -0.34", "Cu 1.61 2.39 -0.27", "Cu -1.42 2.81 -0.39", "Cu -1.78 -2.19 -0.59", "O -0.26 -3.24 -0.72", "O 3.10 1.41 -0.73", "O -3.16 2.27 -0.72", "Cu -0.30 -5.02 -0.24", "O 3.01 -2.06 0.38", "Cu -3.25 0.43 -0.56", "O 0.16 3.26 0.35", "Cu 1.43 -2.62 -0.29", "Cu -4.75 3.08 -0.28", "Cu -4.56 -2.41 -0.37", "O -0.02 0.20 -1.88"]}}, "orbital_levels_from_the_vacuum_eV": {"about": "A thin slab's edges differ from a thick crystal's, and may be those of either face. An empty level within 1.2 eV of the vacuum is left out.", "r²SCAN+rVV10": {"clean_slab_over_the_whole_zone": {"highest_filled": -5.16, "lowest_empty": -4.29}, "free_adsorbate": {"highest_filled": -6.04, "lowest_empty": -1.29}, "with_the_adsorbate_on_the_mesh": {"highest_filled": -4.64, "lowest_empty": -3.73, "shares_of_those_on_the_adsorbate": [0.0, 0.01]}}, "HSE06": {"clean_slab_over_the_whole_zone": {"highest_filled": -5.8, "lowest_empty": -3.76}, "free_adsorbate": {"highest_filled": -6.61, "lowest_empty": -1.21}, "with_the_adsorbate_on_the_mesh": {"highest_filled": -5.3, "lowest_empty": -3.23, "shares_of_those_on_the_adsorbate": [0.01, 0.02]}}}, "notes_on_the_results": {"doubts": ["It counts as whole, but has 1 In–C bond stretched by over 18%, and so has gone part of the way to a reaction."]}, "runs_below": "They are those on the slab with its adsorbate, and any that ran out of memory. The references' had like inputs, and are left out with their warnings. The first steps were stopped after six on purpose, which the DFT code can call a failure.", "run_times": ["relaxations with a learned potential, and not DFT (109 atoms): 43 s on one shared H100.", "search for poses with the learned potential PET-MAD-S 1.6.0 and D3 (109 atoms): 860 s on 16 vCPUs (AMD EPYC).", "r²SCAN+rVV10 first steps from several poses in the DFT code, 3 runs (109 atoms): 195 to 537 s each on 8 vCPUs (AMD EPYC).", "r²SCAN+rVV10 relaxation, 4 runs (109 atoms): 54 to 607 s each on 8 vCPUs (AMD EPYC, Intel Xeon).", "run in the DFT code that needed more memory, 3 runs: 211 to 237 s each on 8 vCPUs (AMD EPYC).", "r²SCAN+rVV10 single point, 3 runs (109 atoms): 113 to 219 s each on 16 vCPUs (AMD EPYC).", "r²SCAN+rVV10 single point (109 atoms): 196 s on 8 vCPUs (AMD EPYC).", "rev-vdW-DF2 and RPBE single points (109 atoms): 90 s on 8 vCPUs (AMD EPYC).", "HSE06 single point (109 atoms): 16 s on one H200.", "ωB97M-V single point (109 atoms): 32 s on one H200."]}